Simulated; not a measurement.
{"material": "HfO2 with Er on 6.25% of the cation sites and compensating vacancies on 1.56% of the O sites, as a (001) film at 0% biaxial strain", "wanted": "its permittivity, stiffness and piezoelectric constants", "series": ["HfO2 with 2 X on cation sites and 1 anion vacancy, in a cell of 32 formula units, as a (001) film at 0% strain: the element X changes", "Fluorite oxides with 2 Er on cation sites and 1 anion vacancy, in a cell of 32 formula units, as a (001) film at 0% strain: the host changes", "HfO2 with 2 Er on cation sites and 1 anion vacancy, in a cell of 32 formula units, as a (001) film: the strain changes"], "method": "Plane-wave PAW DFT in our DFT code, at 0 K, in a neutral periodic cell of 32 formula units, Hf30Er2O63, with a smooth cutoff centred at 570 eV (510 in HSE06). Structures were searched with the learned potential PET-MAD, and relaxed on the forces of r²SCAN+rVV10. The cations are in one fixed quasi-random arrangement. Vacancies and guest anions are on the lowest sites that a search of each stress-free phase found. The search for the tetragonal phase leans against forms in which Hf and Zr lose their eighth bond, so such a form can lie lower. The film is a bulk cell with no surfaces, whose plane is held at this strain from the same composition's stress-free polar phase (positive is tensile). It can stretch and shear out of that plane. The other phases are clamped to that plane, each in the lowest of the orientations that fit it best. One that wasn't found may last in an orientation that fits less well. The 4f shell of Er is held in the core. Values in r²SCAN, PBEsol and LDA are each relaxed again in that functional, on its own lattice. Gaps are between the last filled and the first empty level on four k-points that include Γ, after a search for lower electronic states, and HSE06's are on the r²SCAN+rVV10 structures. Optical permittivities and Born charges are by perturbation theory, on k-points that our DFT code refines. The ions' harmonic response, the stiffness and the Berry phases are by finite differences on the k-point (¼, ¼, ¼).", "definitions": "Permittivities are relative and at fixed strain, stiffnesses are at fixed field, and piezoelectric constants are the proper ones. All are those of one domain, with no part from moving walls, hopping defects or a change of phase. Axes 1, 2 and 3 are x, y and z, which lie along or near each cell's a, b and c. In the polar phase a is the long axis, and c points along the polarisation as counted from the fluorite structure. The tetragonal phase has a cell like the fluorite's, and its fourfold axis is that of its largest shift, which is usually a. d33f is along the normal of the film, with the plane across it clamped. A mean is a third of the trace. Stiffnesses are the slopes of the stress in the strained state, and C13 is that of σ3. The effective polar frequency is that at which one vibration with all the Born charges' strength would give the ions' part of the permittivity. The shifts are means along axis 3, for a field or a strain along it, and linearity is tested only there. Coordinations are Hoppe's effective ones.", "known_errors": ["Mean errors of r²SCAN+rVV10 against measurements at room temperature, with marks that were set beforehand: monoclinic and polar fluorites' static permittivity, 17% on 4 values (mark 25%); bulk yttria-stabilised zirconia's static permittivity, 21% on 4 values (mark 20%) and 44% on 1 change with doping, which misses; doped tetragonal and cubic films' static permittivity, 41% on 6 values (mark 25%), which misses; yttria-stabilised zirconia's optical permittivity, 9% on 1 value (mark 10%).", "For HfO2 and its alloys alone, the sizes were off by these amounts: static permittivity −31 to +145% (8 values).", "For ZrO2 and its alloys alone, the sizes were off by these amounts: static permittivity −11 to +27% (6 values); optical permittivity +9% (1 value).", "Laboratories differ by up to about half on these permittivities. Stiffnesses, piezoelectric constants, strained films and uncompensated vacancies weren't checked against measurements.", "Against denser k-meshes, in one or two doped cells, the semilocal permittivities, stiffnesses and e33 moved by 0.2% at most, and the shears' e by under 2%, but the one k-point splits tetragonal HfO2's two equal principal values by up to 6%.", "In 16 polar cells VASP, along our DFT code's patterns of shifts, differed on average by 2.9% in the ions' part of ε33, 3.7% in e33 and 0.6% in C33.", "In 3 doped hafnias, the standard deviation between two or three quasi-random arrangements was 0 to 2% in the monoclinic phase's mean static permittivity, 1 to 5% in the polar one's, 18 to 39% in the tetragonal one's and 7 to 43% in e33.", "In 5 doped zirconias, the standard deviation between two or three quasi-random arrangements was 0 to 1% in the monoclinic phase's mean static permittivity, 1 to 10% in the polar one's, 2 to 7% in the tetragonal one's and 3 to 32% in e33."], "doubts": ["Some of these results are doubtful; see the notes after them."], "phases": {"polar orthorhombic (Pca2₁)": {"mean_static_permittivity": {"r²SCAN+rVV10": 20.9, "r²SCAN": 21.6, "PBEsol": 22.2, "LDA": 21.1}, "static_permittivity_normal_to_the_film": {"r²SCAN+rVV10": 21.9, "r²SCAN": 22.6, "PBEsol": 22.8, "LDA": 21.6}, "static_permittivity_11_22_33": {"r²SCAN+rVV10": [18.6, 22.2, 21.9], "r²SCAN": [19.1, 23.1, 22.6], "PBEsol": [19.8, 24.0, 22.8], "LDA": [18.8, 22.8, 21.6]}, "mean_optical_permittivity": {"r²SCAN+rVV10": 4.67, "r²SCAN": 4.65, "PBEsol": 5.07, "LDA": 5.09}, "e33_C_per_m2": {"r²SCAN+rVV10": -1.33, "r²SCAN": -1.2, "PBEsol": -1.24, "LDA": -1.38}, "e31_C_per_m2": {"r²SCAN+rVV10": -1.33, "r²SCAN": -1.59, "PBEsol": -1.3, "LDA": -1.02}, "e32_C_per_m2": {"r²SCAN+rVV10": -1.38, "r²SCAN": -1.37, "PBEsol": -1.32, "LDA": -1.29}, "e15_C_per_m2": {"r²SCAN+rVV10": -0.19, "r²SCAN": -0.25, "PBEsol": -0.19, "LDA": -0.11}, "e24_C_per_m2": {"r²SCAN+rVV10": 0.61, "r²SCAN": 0.59, "PBEsol": 0.65, "LDA": 0.68}, "d33f_pm_per_V": {"r²SCAN+rVV10": -3.38, "r²SCAN": -3.03, "PBEsol": -3.3, "LDA": -3.54}, "C11_C22_C33_GPa": {"r²SCAN+rVV10": [391, 399, 394], "r²SCAN": [368, 397, 396], "PBEsol": [372, 381, 378], "LDA": [409, 400, 392]}, "C23_C13_C12_GPa": {"r²SCAN+rVV10": [131, 120, 154], "r²SCAN": [130, 111, 144], "PBEsol": [128, 118, 149], "LDA": [137, 135, 168]}, "C44_C55_C66_GPa": {"r²SCAN+rVV10": [92, 87, 126], "r²SCAN": [90, 82, 121], "PBEsol": [85, 81, 119], "LDA": [90, 90, 128]}, "gap_eV": {"r²SCAN+rVV10": 3.81, "r²SCAN": 3.9, "PBEsol": 3.42, "LDA": 3.37, "HSE06": 4.94}, "lattice_constants_A": {"r²SCAN+rVV10": [5.244, 5.032, 5.071], "r²SCAN": [5.26, 5.044, 5.087], "PBEsol": [5.24, 5.032, 5.07], "LDA": [5.193, 4.991, 5.025]}, "what_explains_them_in_r²SCAN+rVV10": {"angles_deg": [89.7, 89.9, 90.0], "volume_per_cation_site_A3": 33.45, "density_g_per_cm3": 10.389, "by_element": {"Er": {"coordination": 6.4, "bond_A": 2.245, "bader_charge_e": 2.2, "mean_born_charge_e": 3.91, "shift_against_O_pm_per_MV_per_cm": 0.89, "shift_against_O_pm_per_percent_of_strain": -1.61}, "Hf": {"coordination": 6.7, "bond_A": 2.129, "bader_charge_e": 2.73, "mean_born_charge_e": 5.17, "shift_against_O_pm_per_MV_per_cm": 0.71, "shift_against_O_pm_per_percent_of_strain": -0.97}, "O": {"coordination": 3.4, "bond_A": 2.133, "bader_charge_e": -1.37, "mean_born_charge_e": -2.59}}, "mean_stress_in_the_plane_GPa": 0.0, "anions'_mean_polar_shift_A": 0.273, "vacancies'_and_guest_anions'_sites": [{"what": "anion vacancy", "bonded_sites": ["Er", "Hf", "Hf"], "nearest_dopant_A": 2.0}], "effective_polar_frequency_per_cm": 306, "ions'_part_of_the_permittivity_33": {"linear": 17.3, "between fields of ±1 MV/cm": 17.3}, "with_the_ions_clamped": {"e33_C_per_m2": 0.58, "C33_GPa": 444}, "ions'_part_of_e33_C_per_m2": {"linear": -1.91, "between strains of ±0.5%": -1.91}}}, "tetragonal (P4₂/nmc)": {"orientation": "It has its fourfold axis in the film's plane.", "mean_static_permittivity": {"r²SCAN+rVV10": 37.2, "r²SCAN": 31.2, "PBEsol": 39.0, "LDA": 33.1}, "static_permittivity_normal_to_the_film": {"r²SCAN+rVV10": 42.6, "r²SCAN": 33.7, "PBEsol": 44.3, "LDA": 37.2}, "static_permittivity's_principal_values": {"r²SCAN+rVV10": [20.5, 35.2, 56.0], "r²SCAN": [20.5, 29.8, 43.3], "PBEsol": [23.3, 37.1, 56.6], "LDA": [21.0, 33.3, 45.0]}, "mean_optical_permittivity": {"r²SCAN+rVV10": 4.68, "r²SCAN": 4.63, "PBEsol": 5.07, "LDA": 5.1}, "gap_eV": {"r²SCAN+rVV10": 4.96, "r²SCAN": 4.92, "PBEsol": 4.4, "LDA": 4.41, "HSE06": 6.1}, "lattice_constants_A": {"r²SCAN+rVV10": [5.244, 5.032, 5.079], "r²SCAN": [5.26, 5.044, 5.1], "PBEsol": [5.24, 5.032, 5.077], "LDA": [5.193, 4.991, 5.03]}, "share_of_Hf_and_Zr_with_eight_bonds_of_those_that_vacancies_allow": {"r²SCAN+rVV10": 0.42, "r²SCAN": 0.19, "PBEsol": 0.38, "LDA": 0.5}, "what_explains_them_in_r²SCAN+rVV10": {"angles_deg": [91.3, 89.1, 90.0], "volume_per_cation_site_A3": 33.49, "density_g_per_cm3": 10.378, "by_element": {"Er": {"coordination": 7.4, "bond_A": 2.307, "bader_charge_e": 2.23, "mean_born_charge_e": 3.94, "shift_against_O_pm_per_MV_per_cm": 2.98}, "Hf": {"coordination": 6.5, "bond_A": 2.129, "bader_charge_e": 2.73, "mean_born_charge_e": 5.2, "shift_against_O_pm_per_MV_per_cm": 3.35}, "O": {"coordination": 3.3, "bond_A": 2.138, "bader_charge_e": -1.37, "mean_born_charge_e": -2.6}}, "mean_stress_in_the_plane_GPa": 0.9, "anions'_mean_tetragonal_shift_along_a_b_c_A": [0.27, 0.01, 0.05], "vacancies'_and_guest_anions'_sites": [{"what": "anion vacancy", "bonded_sites": ["Hf", "Hf", "Hf", "Hf"], "nearest_dopant_A": 4.1}], "effective_polar_frequency_per_cm": 215, "ions'_part_of_the_permittivity_33": {"linear": 37.8, "between fields of ±1 MV/cm": 75.1}}}, "monoclinic (P2₁/c)": {"orientation": "It has its long axis (when stress-free) along the film's normal and its twofold axis in the film's plane.", "mean_static_permittivity": {"r²SCAN+rVV10": 16.9, "r²SCAN": 17.3, "PBEsol": 17.8, "LDA": 17.0}, "static_permittivity_normal_to_the_film": {"r²SCAN+rVV10": 14.6, "r²SCAN": 15.0, "PBEsol": 15.3, "LDA": 14.5}, "static_permittivity's_principal_values": {"r²SCAN+rVV10": [14.2, 18.0, 18.5], "r²SCAN": [14.6, 18.5, 18.8], "PBEsol": [15.0, 19.0, 19.6], "LDA": [14.2, 18.0, 18.8]}, "mean_optical_permittivity": {"r²SCAN+rVV10": 4.54, "r²SCAN": 4.5, "PBEsol": 4.9, "LDA": 4.93}, "gap_eV": {"r²SCAN+rVV10": 4.23, "r²SCAN": 4.32, "PBEsol": 3.8, "LDA": 3.72, "HSE06": 5.37}, "lattice_constants_A": {"r²SCAN+rVV10": [5.244, 5.032, 5.275], "r²SCAN": [5.26, 5.044, 5.304], "PBEsol": [5.24, 5.032, 5.287], "LDA": [5.193, 4.991, 5.233]}, "what_explains_them_in_r²SCAN+rVV10": {"angles_deg": [98.6, 90.1, 90.0], "volume_per_cation_site_A3": 34.41, "density_g_per_cm3": 10.101, "by_element": {"Er": {"coordination": 6.8, "bond_A": 2.252, "bader_charge_e": 2.2, "mean_born_charge_e": 3.85, "shift_against_O_pm_per_MV_per_cm": 0.41}, "Hf": {"coordination": 6.6, "bond_A": 2.121, "bader_charge_e": 2.72, "mean_born_charge_e": 5.1, "shift_against_O_pm_per_MV_per_cm": 0.41}, "O": {"coordination": 3.4, "bond_A": 2.127, "bader_charge_e": -1.36, "mean_born_charge_e": -2.55}}, "mean_stress_in_the_plane_GPa": -1.1, "vacancies'_and_guest_anions'_sites": [{"what": "anion vacancy", "bonded_sites": ["Hf", "Hf", "Hf"], "nearest_dopant_A": 3.5}], "effective_polar_frequency_per_cm": 345, "ions'_part_of_the_permittivity_33": {"linear": 10.2, "between fields of ±1 MV/cm": 10.2}}}}, "r²SCAN+rVV10_structure_of_the_polar_phase": {"cell_A": [[10.487, 0.0, 0.0], [0.0, 10.064, 0.0], [0.011, 0.052, 10.143]], "fractional_positions": {"Er": "0.9876 0.9951 0.9977; 0.7668 0.4848 0.7428", "Hf": "0.9842 0.9908 0.5015; 0.0177 0.7560 0.7500; 0.0188 0.7584 0.2498; 0.9839 0.4907 0.9995; 0.9845 0.4908 0.4970; 0.0162 0.2579 0.7504; 0.0176 0.2605 0.2504; 0.7660 0.9873 0.7469; 0.7682 0.9948 0.2541; 0.7402 0.7686 0.0185; 0.7352 0.7595 0.4978; 0.7666 0.4913 0.2500; 0.7339 0.2579 0.0016; 0.7337 0.2555 0.4977; 0.4836 0.9919 0.9974; 0.4826 0.9939 0.4968; 0.4988 0.7644 0.7416; 0.5148 0.7589 0.2489; 0.4859 0.4902 0.0034; 0.4864 0.4878 0.5032; 0.5163 0.2559 0.7513; 0.5162 0.2590 0.2499; 0.2605 0.9927 0.7499; 0.2662 0.9918 0.2483; 0.2339 0.7569 0.9997; 0.2318 0.7578 0.4981; 0.2679 0.4881 0.7506; 0.2681 0.4914 0.2521; 0.2328 0.2617 0.0039; 0.2333 0.2578 0.4999", "O": "0.8576 0.8461 0.8729; 0.8826 0.8508 0.6253; 0.8689 0.8556 0.3777; 0.8785 0.8514 0.1336; 0.9321 0.5935 0.8235; 0.8223 0.5914 0.5553; 0.9363 0.5874 0.3129; 0.8125 0.5882 0.0623; 0.8736 0.3436 0.8783; 0.8850 0.3506 0.6212; 0.8661 0.3554 0.3745; 0.8832 0.3589 0.1269; 0.9308 0.0853 0.8004; 0.8120 0.0830 0.5635; 0.9346 0.0913 0.3215; 0.8111 0.0940 0.0784; 0.6155 0.8616 0.8744; 0.6283 0.8913 0.6251; 0.6152 0.8926 0.3757; 0.6320 0.9014 0.1272; 0.5815 0.6473 0.5933; 0.6846 0.6625 0.3181; 0.5718 0.6589 0.0700; 0.6146 0.3907 0.8772; 0.6281 0.3822 0.6197; 0.6178 0.3962 0.3736; 0.6335 0.3936 0.1262; 0.6791 0.1493 0.8263; 0.5661 0.1547 0.5716; 0.6808 0.1603 0.3213; 0.5619 0.1613 0.0694; 0.3625 0.8564 0.8721; 0.3783 0.8574 0.6198; 0.3654 0.8547 0.3719; 0.3869 0.8555 0.1213; 0.4467 0.5909 0.8243; 0.3253 0.5949 0.5757; 0.4358 0.5918 0.3256; 0.3206 0.5912 0.0734; 0.3678 0.3554 0.8758; 0.3831 0.3539 0.6262; 0.3690 0.3559 0.3774; 0.3823 0.3551 0.1273; 0.4335 0.0843 0.8164; 0.3154 0.0902 0.5697; 0.4336 0.0900 0.3191; 0.3174 0.0882 0.0669; 0.1202 0.8863 0.8689; 0.1324 0.8942 0.6222; 0.1165 0.8950 0.3749; 0.1401 0.8881 0.1281; 0.1877 0.6551 0.8197; 0.0700 0.6572 0.5705; 0.1841 0.6583 0.3222; 0.0654 0.6613 0.0680; 0.1190 0.3952 0.8759; 0.1353 0.3947 0.6263; 0.1189 0.3944 0.3755; 0.1348 0.4025 0.1268; 0.1806 0.1576 0.8255; 0.0670 0.1604 0.5684; 0.1858 0.1605 0.3201; 0.0709 0.1717 0.0765"}}, "notes_on_the_results": {"doubts": ["In every method the tetragonal cell has distorted with the cell's own period, and only 19 to 50% of the Hf and Zr that could have eight bonds keep them. That can halve its permittivity.", "The tetragonal phase's ions don't respond linearly to fields of ±1 MV/cm in r²SCAN+rVV10, so its linear values may hold only for much smaller ones."]}, "run_times": ["one phase's search with PET-MAD, and its r²SCAN+rVV10 relaxations in our DFT code, 6 runs (95 atoms): 792 to 3,794 s each on 4 vCPUs (AMD EPYC).", "one phase's r²SCAN+rVV10 relaxations in our DFT code as a clamped film, with starts and steps from PET-MAD, 3 runs (95 atoms): 138 to 581 s each on 8 vCPUs (AMD EPYC, Intel Xeon).", "r²SCAN+rVV10 relaxations and responses to fields and strains, for 3 phases, in our DFT code (95 atoms): 4,053 s on 16 vCPUs (Intel Xeon).", "the phases relaxed again in r²SCAN, in our DFT code, with steps from PET-MAD (95 atoms): 339 s on 8 vCPUs (Intel Xeon).", "r²SCAN relaxations and responses to fields and strains, for 3 phases, in our DFT code (95 atoms): 5,117 s on 16 vCPUs (Intel Xeon).", "the phases relaxed again in PBEsol, in our DFT code, with steps from PET-MAD (95 atoms): 236 s on 8 vCPUs (Intel Xeon).", "PBEsol relaxations and responses to fields and strains, for 3 phases, in our DFT code (95 atoms): 5,171 s on 16 vCPUs (Intel Xeon).", "the phases relaxed again in LDA, in our DFT code, with steps from PET-MAD (95 atoms): 546 s on 8 vCPUs (Intel Xeon).", "LDA relaxations and responses to fields and strains, for 3 phases, in our DFT code (95 atoms): 1,545 s on 16 vCPUs (AMD EPYC).", "HSE06 single points in our DFT code, with a search for lower electronic states (95 atoms): 31 s on one H100."]}